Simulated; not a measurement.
{"formula": "Ba2Ga3Al4Sn", "space_group": "P-4m2", "property": "optical response and colour of a metal", "method": {"name": "r²SCAN", "program": "dft", "known_error": "In our tests on 21 metals, its reflectance near 633 nm missed the measured one by 4 percentage points in the median, but by 19 to 28 in copper, TiN and AuAl₂, and in an earlier test by 38 in VN."}, "notes": ["The spectrum is that of independent particles, without local fields or spin–orbit coupling. The free electrons' damping isn't calculated, but taken as 0.1 eV. The transitions between bands are smeared by 0.1 eV, and their lifetimes, which would smooth peaks and dips, are left out.", "A reflectance is a flat surface's at normal incidence, and the colour is that of its mirror reflection in daylight. They and ε are means over polarisations. The film is free-standing and has that mean ε, and the sunlight is AM1.5G. The sphere is far smaller than the wavelength, and a value for a range is a mean over photon energy.", "The lowest plasmon is taken as the first energy at which ε₁ rises through zero with an ε₂ under 2, or under 5 if that zero is sharp. The strongest peak of energy loss can lie far higher. Over 8 eV ε₁ often grazes zero, so the plasmon can be many eV wide, and another zero could have counted. Its energy hasn't been tested against measurement."], "values": {"unscreened_plasma_energy_of_free_electrons_eV": 4.54, "least_unscreened_plasma_energy_over_polarisations_eV": 1.71, "polarisation_of_plasmon_and_onset": "across c", "lowest_plasmon_eV": 11.95, "interband_onset_eV": null, "reflectance_percent": {"450 nm": 62, "550 nm": 60, "633 nm": 58, "650 nm": 58}, "permittivity_at_633_nm": {"ε1": 2.9, "ε2": 30}, "interband_ε2": {"0.5 eV": 28, "0.75 eV": 28, "1 eV": 21, "1.25 eV": 22, "1.5 eV": 26, "2 eV": 29, "3 eV": 18, "5 eV": 5.0}, "colour_CIELAB": {"L*": 82, "a*": -1, "b*": -2, "C*": 2}, "sunlight_absorbed_by_an_opaque_piece_percent": 39, "daylight_through_a_10_nm_film_percent": 15, "width_of_hyperbolic_range_eV": 0.19, "absorption_of_a_small_sphere_in_water_um2_per_um3": {"400 to 700 nm": 11, "700 to 1350 nm": 4.3}, "mean_interband_ε2_from_800_to_2500_nm": 25}, "structure": {"cell": {"a": 4.669, "c": 10.923}, "sites": [["Ba", "2g", 0, 0.5, 0.2541], ["Ga", "1a", 0, 0, 0], ["Ga", "2g", 0, 0.5, 0.626], ["Al", "1c", 0.5, 0.5, 0.5], ["Al", "1d", 0, 0, 0.5], ["Al", "2g", 0, 0.5, 0.8651], ["Sn", "1b", 0.5, 0.5, 0]], "relaxed_in": "r²SCAN", "starting_structure": "a calculated one from the Alexandria database"}, "ground_state": {"method": "r²SCAN", "program": "dft", "energy_above_hull_meV_per_atom": 37, "magnetic_order": "none"}, "notes_on_the_results": {"notes": ["The free electrons' plasma energy is 4.54 eV (5.4 across c and 1.7 along c). The plasmon is given for light polarised across c, where the crystal conducts best. That polarisation's ε₁ first rises through zero at 1.42 eV, but with an ε₂ of 24 that is too damped to count as a plasmon. The lowest zero that is sharp, or has little loss, is the plasmon at 11.95 eV.", "Up to 8 eV, the mean ε₂ of the transitions between bands has a local peak of 30 at 1.8 eV. For light polarised across c, the ε₂ of the transitions between bands is already over 1 at 0.3 eV, the lowest energy that is looked at, so no onset is given. A clear window, in which it stays under 1 just above the plasmon, is looked for only where the plasmon lies under 5 eV.", "At 633 nm, depending on the polarisation, it reflects 58% across c and 60% along c, a contrast of 2 points.", "The absorption of a small sphere of it in water has no strong, clear peak between 0.5 and 5 eV, but rises to 87 μm² per μm³ by 5 eV. The sphere's plasmon needs ε₁ near −3.5 and a small ε₂.", "From 0.49 eV to 0.68 eV the crystal is hyperbolic: ε₁ is negative for one polarisation and positive for another, and in both larger in size than ε₂. The loss matters least at 0.56 eV, where ε is −69 + 53i across c and 21 + 16i along c. Its lower end is set by the positive ε₁, and just beyond it ε is 16 + 17i along c. Its upper end is set by the negative ε₁, and just beyond it ε is −44 + 44i across c."]}, "run_times": {"this_property": ["r²SCAN single point with independent-particle optics (10 atoms, 256 k-points, 128-point k-mesh for the optics, 121 bands, k·p interpolation between the k-points): 1.8 min on 4 vCPUs (AMD EPYC)."]}}